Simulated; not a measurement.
{"formula": "AgZn3GaS5", "space_group": "P1", "property": "point defect", "of": {"defect": "Ag vacancy", "site": ["Ag", "1a", 0.4981, 0.1329, 0.4015]}, "method": {"name": "HSE06 supercell at one k-point, with the atoms held where r²SCAN left them after a search in PBEsol, and corrected for its size", "program": "VASP 6.6.1, with our DFT code for the band gap and the permittivities, and pydefect 0.10.1 for the correction", "known_error": "This sort of defect wasn't checked systematically, but donors' levels deeper than 0.1 eV were 0.3 eV from measured ones on average, and anion vacancies' 0.5 eV; it binds localised holes less deeply than our study in r²SCAN, by up to 2 eV in the widest gaps."}, "notes": ["Charges from +1 to −1 were calculated, in a supercell of 80 atoms whose images lie 12.0 Å apart. There, at one mean-value k-point, away from Γ, VASP relaxed nine defect structures with PBEsol, and then, with r²SCAN, the best at each charge that the defect held. A relaxation stops, often at its first step in the second functional, once it is predicted to gain under 4 meV more in the first or 8 meV in the second, and that gain is counted. One that runs out of steps may have up to 50 meV left. The size correction (after Kumagai and Oba) uses a static permittivity of 8.5 to 8.9 by axis. Of two sites it is on the one that is lowest at a charge of −1, by 0.11 eV in PBEsol. Its other charges were started only there, and on another site its levels may differ.", "The remaining notes are on the crystal's structure and ground state.", "r²SCAN puts Cu's and Ag's filled d levels too high, so such a compound's gap is typically 0.6 to 1.1 eV too narrow, and can close."], "caution": "Some of these results are doubtful; see the notes after them.", "values": {"host_band_gap_eV": 2.85, "stable_charges": [0, -1], "further_charges_may_be_stable": true, "transition_levels": [{"charges": "0/-1", "above_valence_band_eV": null, "below_conduction_band_eV": null}]}, "structure": {"cell": {"a": 6.339, "b": 6.667, "c": 10.193, "alpha": 70.97, "beta": 90, "gamma": 89.96}, "sites": [["Ag", "1a", 0, 0, 0], ["Ag", "1a", 0.4981, 0.1329, 0.4015], ["Zn", "1a", 0.0056, 0.7866, 0.407], ["Zn", "1a", 0.0064, 0.4077, 0.1982], ["Zn", "1a", 0.497, 0.3434, 0.9973], ["Zn", "1a", 0.5087, 0.9243, 0.8072], ["Zn", "1a", 0.512, 0.5241, 0.6027], ["Zn", "1a", 1.0029, 0.596, 0.8029], ["Ga", "1a", 0.0052, 0.1915, 0.6002], ["Ga", "1a", 0.5057, 0.7268, 0.2027], ["S", "1a", 0.1007, 0.1283, 0.4016], ["S", "1a", 0.1356, 0.5154, 0.6051], ["S", "1a", 0.1349, 0.3567, 1.0011], ["S", "1a", 0.1393, 0.9303, 0.784], ["S", "1a", 0.1457, 0.7206, 0.2161], ["S", "1a", 0.6025, 0.9985, 0.0085], ["S", "1a", 0.6338, 0.6, 0.7976], ["S", "1a", 0.6369, 0.7737, 0.4], ["S", "1a", 0.6377, 0.4181, 0.1877], ["S", "1a", 0.6456, 0.1926, 0.6179]], "relaxed_in": "r²SCAN", "starting_structure": "a calculated one from the Materials Project"}, "ground_state": {"method": "r²SCAN", "program": "our DFT code", "energy_above_hull_meV_per_atom": 13, "magnetic_order": "none"}, "notes_on_the_results": {"notes": ["VASP then ran HSE06 on two of the defect's structures and on the perfect cell, with the atoms held. Those are the states that were stable in r²SCAN or might become so, and the hybrid hasn't tested any other charge. The valence-band top is the perfect cell's highest level, moved by r²SCAN's step from its k-point to the true top, and the gap of 2.9 eV is HSE06's by our DFT code.", "As the Fermi level rises through the gap, the defect's charge goes from 0 to −1. (0/−1) isn't settled: at a charge of 0, the study in r²SCAN, with self-interaction taken out, traps its hole, and the hybrid binds it less than that study does, and by under 0.6 eV if at all, on a structure from that study. It isn't known whether the defect can turn positive.", "Counting from the valence-band top, the study from r²SCAN's energies, in the same gap, has (0/−1) at 0.32 eV. That study's energy at a charge of 0 isn't plain r²SCAN's, whose self-interaction tends to spread a carrier. The trapped hole's energy is taken from its orbital, as calculated in the same structure without that carrier.", "At a charge of −1, its 4 nearest S (at first 2.52 to 2.56 Å away) move about 0.1 Å inwards.", "With self-interaction taken out, the study in r²SCAN traps a hole 0.32 eV from the valence-band top, at a charge of 0. Methods can differ by half an eV or more on such a carrier, even on one structure.", "These further numbers aren't settled. A state at a charge of 0 isn't counted, since a carrier is bound less than in r²SCAN with its self-interaction taken out. If it is counted, then by HSE06's own states, at 0 and −1, (0/−1) lies 0.02 eV above the valence-band top. The energy of so spread a hole depends on the cell. At its one k-point, the perfect crystal's highest filled level lies 0.15 eV below the valence-band top, and the hole gains up to 0.08 eV by exchange with itself.", "No starting structure put a second hole into the first one's distortion, so a state with two may lie lower than any here, which would deepen its level or add one.", "HSE06 often makes so wide a gap too narrow, by a few tenths of an eV or, in the widest, by over 2 eV, so levels may lie further from one edge or both than is given, and one just inside the true gap may be missed."]}, "run_times": {"this_property": ["Our DFT code, r²SCAN single point (20 atoms, 24 k-points): 15 s on 4 vCPUs (AMD EPYC 9R45).", "Our DFT code, HSE06 single point (20 atoms, 24 k-points): 3.4 min on 16 vCPUs (AMD EPYC).", "Our DFT code, r²SCAN single point with band energies (20 atoms, 75 k-points, bands at 4 k-points): 51 s on 4 vCPUs (AMD EPYC 9R45).", "Our DFT code, r²SCAN DFPT Γ-point phonons, permittivity and Born charges with their ground state (20 atoms, 36 k-points, further k-points of its own for the field's response): 3.8 min on 16 vCPUs (AMD EPYC).", "pydefect, finite-size charge corrections, 16 runs: 2 to 4 s each on 4 vCPUs, summing to 42 s.", "Its runs, timed or not, include those on the perfect crystal, and the semilocal search for the defect's structures."]}}